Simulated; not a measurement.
{"formula": "La2Ag3", "space_group": "Cmcm", "property": "relaxed structure and formation energy", "method": {"name": "r²SCAN", "program": "dft", "known_error": "On alloys and other crystals with few anions or none in our tests, it missed measured formation enthalpies by 0.05 eV per atom and volumes by 1.5% on average. Its competing phases and elements may have used any of our builds. Put on one zero, their energies agreed within 0.13 meV per atom in nine of ten, but about one magnetic run in fifty ended in another state."}, "notes": ["A learned potential took the relaxation's first steps, and DFT finished it. No distortion of lower symmetry was looked for, except any that an order of spins or orbitals brings, so the crystal may be unstable against one.", "In our tests the cohesive energies of 22 transition metals missed by 0.4 eV per atom on average, and a compound carries its elements' errors in proportion.", "The states at the Fermi level are averaged over about 0.1 eV.", "A label such as La1 counts that element's sites, in the structure's order.", "The formation energy is relative to double hcp La and fcc Ag.", "Our list of phases has no other structure of this formula, so none was compared."], "values": {"formation_energy_eV_per_atom": -0.271, "energy_above_hull_meV_per_atom": 17, "cohesive_energy_eV_per_atom": 3.56, "band_gap_eV": 0.0, "states_at_fermi_level_per_eV_per_atom": 0.84, "unenhanced_sommerfeld_coefficient_mJ_per_K2_per_mol_of_atoms": 1.98, "density_g_per_cm3": 7.56, "volume_Å3_per_atom": 26.41, "magnetic_order": "antiferromagnetic", "kind_of_order_is_decided_in_this_method": true, "net_moment_μB_per_formula_unit": 0.0, "dimensions_of_bonding": 3, "is_polar": false, "nearest_neighbours_Å": {"Ag–Ag": 2.73, "La–Ag": 3.21}, "neighbours": {"La1": "12 Ag at 3.33 to 3.47 Å and 2 La at 3.84 Å", "La2": "7 Ag (6 at 3.21 and 1 at 3.55 Å) and 6 La (2 at 3.84 and 4 at 3.97 Å)", "Ag1": "3 Ag (1 at 2.74 and 2 at 2.83 Å) and 6 La (2 at 3.21 and 4 at 3.33 Å)", "Ag2": "3 Ag (2 at 2.73 and 1 at 2.74 Å) and 6 La (4 at 3.36 and 2 at 3.37 Å)", "Ag3": "2 Ag at 2.83 Å (113° apart) and 7 La (4 at 3.21, 2 at 3.47 and 1 at 3.55 Å)"}, "lowest_mixture_of_other_formulas": [{"formula": "LaAg2", "space_group": "Imma", "share_of_atoms": 0.6, "formation_energy_eV_per_atom": -0.3, "structure_is_from": "the Materials Project"}, {"formula": "LaAg", "space_group": "Pnma", "share_of_atoms": 0.4, "formation_energy_eV_per_atom": -0.268, "structure_is_by_analogy": true}], "energy_above_that_mixture_meV_per_atom": 17}, "structure": {"cell": {"a": 3.842, "b": 29.02, "c": 4.738}, "sites": [["La", "4c", 0, 0.0717, 0.25], ["La", "4c", 0, 0.7937, 0.25], ["Ag", "4c", 0, 0.3821, 0.25], ["Ag", "4c", 0, 0.4764, 0.25], ["Ag", "4c", 0, 0.6715, 0.25]], "relaxed_in": "r²SCAN", "before_relaxation": {"source": "a calculated one from the Alexandria database", "space_group": "Cmcm", "cell": {"a": 3.757, "b": 28.988, "c": 4.869}, "sites": [["La", "4c", 0, 0.0724, 0.25], ["La", "4c", 0, 0.7926, 0.25], ["Ag", "4c", 0, 0.3816, 0.25], ["Ag", "4c", 0, 0.477, 0.25], ["Ag", "4c", 0, 0.6721, 0.25]]}}, "notes_on_the_results": {"notes": ["The hull is built from a list of measured and predicted phases of these elements, in the same method. Most of those were relaxed by a learned potential and then loosely by DFT, which in a few left the potential's cell as it was. Unlike the crystal, the competing phases and elements weren't searched for opposed orders of spins that no one atom holds, which could lower some of them.", "The relaxed crystal is itself among the listed phases, one from Alexandria.", "Each spin is spread over several atoms or lies between them. The spin density's absolute value adds up to 0.50 μB per formula unit, and the moments within atomic spheres, without their signs, to 0.14. The state that counts as parallel spins has a net moment of 0.21 μB per formula unit, though part of that state's own spin density is opposed, so that its absolute value adds up to 0.48. DFT often gives a metal weak moments that the real one lacks, so this one's may not be real."]}, "run_times": {"relaxation_and_ground_state": ["The learned potential PET-MAD, first guess at the structure, which DFT may not use (10 atoms): 16 s on 4 vCPUs (AMD EPYC).", "r²SCAN single point, 6 runs (10 atoms): from 13 s (120 k-points, light settings) to 47 s (160 k-points, spin-polarised, light settings) on 4 vCPUs (AMD EPYC), summing to 3.2 min.", "r²SCAN single point, 7 runs: from 17 s (10 atoms, 495 k-points) to 55 s (20 atoms, 60 k-points, spin-polarised, light settings) on 16 vCPUs (AMD EPYC), summing to 4.2 min.", "r²SCAN relaxation, 4 runs (10 atoms): from 15 s (160 k-points, 5 steps) to 37 s (160 k-points, spin-polarised, 5 steps) on 16 vCPUs (AMD EPYC), summing to 1.7 min.", "r²SCAN single point, 7 runs (spin-polarised, light settings): from 22 s (10 atoms, 80 k-points) to 14 min (20 atoms, 72 k-points) on 4 vCPUs (Intel Xeon), summing to 34 min.", "r²SCAN single point, 5 runs (20 atoms, spin-polarised): from 3.5 min (280 k-points) to 10 min (480 k-points) on 16 vCPUs (Intel Xeon), summing to 32 min.", "r²SCAN single point (20 atoms, 40 k-points, spin-polarised, light settings): 4.5 min on 4 vCPUs (Intel Xeon).", "r²SCAN single point with band energies (20 atoms, 280 k-points, bands at 110 k-points, spin-polarised): 5.7 min on 16 vCPUs (Intel Xeon).", "Together these used 15 vCPU-hours."]}}